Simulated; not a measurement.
{"formula": "InGaO3", "space_group": "P6_3/mmc", "property": "relaxed structure and ground state", "method": {"name": "r²SCAN0", "program": "dft", "in_general": "The crystal is relaxed with density functional theory in a plane-wave PAW code, using r²SCAN0, a hybrid of r²SCAN with a quarter of exact exchange, with spin. DFT starts from a learned potential's guess (PET-MAD or PET-OMat) where that lies near the starting structure, and from the starting structure too where the guess goes far. A few collinear magnetic orders are tried wherever a moment survives, and the relaxation keeps the starting symmetry unless such an order lowers it. All this is at 0 K, for perfectly ordered crystals, without zero-point energy, spin–orbit coupling, a Hubbard U or long-range dispersion forces. Here r²SCAN relaxes each crystal first and searches its magnetic orders. r²SCAN0 then relaxes it again on a coarser k-mesh, and its energy is corrected to the usual mesh by the change that r²SCAN shows between the two. In HSE06, where we tested it, that leaves an error of about 2 meV per atom in an insulator, and up to 20 in a metal. Where both functionals give a crystal no moments and a gap of over 0.15 eV, and r²SCAN shows that the coarser mesh displaces its structure, that is corrected in the same way."}, "structure": {"cell": {"a": 3.294, "c": 11.957}, "sites": [["In", "2a", 0, 0, 0], ["Ga", "2c", "1/3", "2/3", 0.25], ["O", "2b", 0, 0, 0.25], ["O", "4f", "1/3", "2/3", 0.0873]], "relaxed_in": "r²SCAN0", "starting_structure": "a measured one from the Crystallography Open Database", "before_relaxation": {"space_group": "P6_3/mmc", "cell": {"a": 3.31, "c": 12.039}, "sites": [["In", "2a", 0, 0, 0], ["Ga", "2c", "1/3", "2/3", 0.25], ["O", "2b", 0, 0, 0.25], ["O", "4f", "1/3", "2/3", 0.0861]]}}, "values": {"volume_Å3_per_atom": 11.24, "density_g_per_cm3": 6.87, "formation_energy_eV_per_atom": -2.008, "band_gap_eV": 4.6, "least_direct_gap_eV": 4.84, "magnetic_order": "none"}, "measured": ["Measured at an unlisted temperature: a = 3.310 Å and c = 12.039 Å (Shannon and Prewitt, Journal of Inorganic and Nuclear Chemistry 30, 1389, 1968; COD 4031807). The relaxed volume is 1.6% smaller. In the measured cell, the relaxed fractional coordinates put every atom within 0.02 Å of its measured place."], "notes_on_the_results": {"notes": ["Relaxed InGaO₃: space group P6_3/mmc, 10 atoms in the primitive cell, 11.24 Å³ per atom, 6.87 g/cm³", "Neighbours: In has 6 O at 2.17 Å [InO₆ octahedron, angles 81 to 99°]. Ga has 5 O (3 at 1.90 and 2 at 1.95 Å) [GaO₅ trigonal bipyramid]. O1 has 3 Ga at 1.90 Å. O2 has 1 Ga at 1.95 Å and 3 In at 2.17 Å. The shortest In–In distance is 3.29 Å, Ga–Ga 3.29 Å and In–Ga 3.54 Å.", "Formation energy: −2.008 eV per atom, from tetragonal In (space group I4/mmm), α-Ga (space group Cmce) and O₂ molecules.", "Magnetism: no moments.", "r²SCAN had relaxed the crystal to 11.50 Å³ per atom.", "Band gap (r²SCAN0): 4.60 eV, indirect, from a point near k = (0.24, 0, 0) to Γ. The least direct gap is 4.84 eV, at Γ. On this structure r²SCAN's gap is 2.41 eV, and its least direct gap is 2.66 eV. Here k is in the reciprocal axes of the conventional cell."]}, "run_times": {"this_calculation": ["r²SCAN single point, 4 runs (10 atoms): from 3 s (363 k-points) to 11 s (484 k-points) on 4 vCPUs, summing to 28 s.", "r²SCAN relaxation (10 atoms, 98 k-points, 5 steps): 6 s on 4 vCPUs (AMD EPYC 9R45).", "r²SCAN0 relaxation (10 atoms, 72 k-points, 5 steps): 28 s on 16 vCPUs (AMD EPYC).", "r²SCAN single point with band energies, 2 runs (10 atoms, 98 k-points): 8 s (bands at 13 k-points) and 16 s (bands at 79 k-points) on 4 vCPUs (AMD EPYC).", "r²SCAN0 single point with band energies (10 atoms, 98 k-points, bands at 3 k-points): 23 s on 16 vCPUs (AMD EPYC).", "Together these used 17 vCPU-minutes."]}}